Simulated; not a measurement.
{"formula": "RbBi3S5", "space_group": "Pnma", "property": "orbital make-up of the electronic states", "method": {"name": "r²SCAN+rVV10, with Löwdin's projections of the states", "program": "our DFT code", "known_error": "In our tests on 61 crystals, our DFT code and VASP agreed within 0.05 eV on a centre and 1 point on a share nine times in ten, but another choice of orbitals often changes a share by 10 to 60% of itself, and typically moves a centre by 0.1 eV, or by 0.3 for an early metal's d and 0.7 for a metal's p."}, "notes": ["Our DFT code projects the states on free atoms' orbitals, made orthogonal by Löwdin's method, and our own script averages over energy, so counts and shares are approximate.", "A shell's centre is the mean energy of the middle 80% of its filled states, over all its element's atoms, and its marks are the means around their 10% and 90% points. Its count includes its share of the bonds, so a formally empty shell has one too.", "Energies are from the valence-band top, and states are counted down to −17 eV. A shell may have gaps between its marks, so its centre is a mean and needn't be a level. Weight in a distant band can pull a mark far out, and the centre too.", "The shares of the highest filled and the lowest empty state are means over any states that are degenerate with them. Those within 0.3 eV can differ, since a flatter band nearby can outweigh that state.", "The rest of the states lies in shells that aren't named, such as most elements' outer s, or in no orbital, as between the atoms. Most metals' empty p shells aren't projected on, so their neighbours' counts and shares take in part of that weight.", "These states are calculated without spin–orbit coupling, which would split Bi 6p and Rb 4p.", "The remaining notes are on the crystal's structure and ground state.", "Without spin–orbit coupling, the gap in r²SCAN+rVV10 of a compound of Pb, Bi or Po can be far wider than the real one, as it is in PbTe and Bi₂Te₃.", "With spin–orbit coupling a gap in r²SCAN+rVV10 is usually too narrow, so it needn't be nearer the real one than the gap without."], "caution": "The crystal's structure or ground state is in some doubt; see the notes after the results.", "structure": {"cell": {"a": 11.758, "b": 4.063, "c": 21.107}, "sites": [["Rb", "4c", 0.0036, 0.25, 0.1083], ["Bi", "4c", 0.1317, 0.25, 0.6434], ["Bi", "4c", 0.1492, 0.25, 0.307], ["Bi", "4c", 0.324, 0.25, 0.9739], ["S", "4c", 0.0148, 0.25, 0.4191], ["S", "4c", 0.2151, 0.25, 0.8663], ["S", "4c", 0.2418, 0.25, 0.1875], ["S", "4c", 0.2996, 0.25, 0.5257], ["S", "4c", 0.4902, 0.25, 0.759]], "relaxed_in": "r²SCAN+rVV10", "starting_structure": "a calculated one from the Materials Cloud three-dimensional crystals database, as copied in the data set Massive Atomic Diversity"}, "values": {"filled_shells": {"Rb 4p": {"electrons_per_atom": 6.0, "centre_eV": -10.43, "lower_mark_eV": -10.6, "upper_mark_eV": -10.3}, "Bi 6s": {"electrons_per_atom": 2.0, "centre_eV": -9.81, "lower_mark_eV": -13.4, "upper_mark_eV": -2.7}, "Bi 6p": {"electrons_per_atom": 2.2, "centre_eV": null, "lower_mark_eV": null, "upper_mark_eV": -1.9}, "S 3p": {"electrons_per_atom": 4.8, "centre_eV": -1.99, "lower_mark_eV": -4.6, "upper_mark_eV": -0.4}}, "shares_within_0.3_eV_of_the_valence_band_top_percent": {"S 3p": 82, "Bi 6s": 13, "Bi 6p": 2, "the rest": 2}, "shares_within_0.3_eV_of_the_conduction_band_bottom_percent": {"Bi 6p": 63, "S 3p": 17, "Bi 6s": 1, "the rest": 19}, "shares_of_the_highest_filled_state_percent": {"S 3p": 80, "Bi 6s": 15, "Bi 6p": 3, "the rest": 2}, "shares_of_the_lowest_empty_state_percent": {"Bi 6p": 65, "S 3p": 12, "Bi 6s": 1, "the rest": 21}}, "ground_state": {"method": "r²SCAN+rVV10", "program": "our DFT code", "energy_above_hull_meV_per_atom": 0, "magnetic_order": "none"}, "notes_on_the_results": {"notes": ["Part of Bi 6p lies far down, among the s bands, which pull its lower mark down to −12.0 eV, and can pull its centre too, which comes out at −4.12 eV, so neither is given as a value.", "The highest energy at which Rb 4p holds most of the states is −10.26 eV, with no empty range between that and the next filled states.", "The remaining notes are on the crystal's structure and ground state.", "The ground state's band edges weren't searched for again with spin–orbit coupling, so its gap with that may be too wide."]}, "run_times": {"this_property": ["Our DFT code, r²SCAN+rVV10 single point with density of states (36 atoms, 54 k-points, 210-point k-mesh for the density of states): 2.4 min on 16 vCPUs (AMD EPYC)."]}}